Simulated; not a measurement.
{"formula": "LiAsO3", "space_group": "R-3", "property": "relaxed structure and formation energy", "method": {"name": "r²SCAN", "program": "dft", "known_error": "On oxides and halides in our tests, it missed measured formation enthalpies by 0.07 eV per atom and volumes by 1% on average. Its competing phases and elements may have used one too. Put on one zero, their energies agreed within 0.13 meV per atom in nine of ten, but about one magnetic run in fifty ended in another state."}, "notes": ["A learned potential took the relaxation's first steps, and DFT finished it. No distortion of lower symmetry was looked for, except any that an order of spins or orbitals brings, so the crystal may be unstable against one.", "The hull is built from a list of measured and predicted phases of these elements, in the same method. Most of those were relaxed by a learned potential and then loosely by DFT, which in a few left the potential's cell as it was.", "The formation energy is relative to bcc Li, black As (not its usual form) and O₂ molecules.", "The gap in r²SCAN is typically 20 to 30% too narrow, by our tests."], "structure": {"cell": {"a": 4.814, "c": 14.187}, "sites": [["Li", "6c", 0, 0, 0.134], ["As", "6c", 0, 0, 0.3387], ["O", "18f", 0.0079, 0.3762, 0.9274]], "relaxed_in": "r²SCAN", "before_relaxation": {"source": "a measured one from the Crystallography Open Database", "space_group": "R-3", "cell": {"a": 4.808, "c": 14.21}, "sites": [["Li", "6c", 0, 0, 0.139], ["As", "6c", 0, 0, 0.3386], ["O", "18f", 0.0083, 0.3797, 0.9274]]}}, "values": {"formation_energy_eV_per_atom": -1.716, "energy_above_hull_meV_per_atom": 0, "cohesive_energy_eV_per_atom": 4.31, "band_gap_eV": 4.6, "gap_is_direct": false, "least_direct_gap_eV": 4.82, "density_g_per_cm3": 4.54, "volume_Å3_per_atom": 9.49, "magnetic_order": "none", "dimensions_of_bonding": 3, "is_polar": false, "nearest_neighbours_Å": {"As–O": 1.82, "Li–O": 1.99}, "neighbours": {"Li": "6 O (3 at 1.99 and 3 at 2.33 Å) [LiO₆ octahedron, uneven bonds, angles 67 to 102°]", "As": "6 O (3 at 1.82 and 3 at 1.86 Å) [AsO₆ octahedron, angles 82 to 96°]", "O": "2 As at 1.82 and 1.86 Å and 2 Li at 1.99 and 2.33 Å"}, "shortest_distances_of_other_pairs_Å": {"Li–Li": 2.93}, "lowest_mixture_of_other_formulas": [{"formula": "Li3AsO4", "space_group": "Pmn2_1", "share_of_atoms": 0.533, "formation_energy_eV_per_atom": -2.087, "structure_is_from": "the Materials Project"}, {"formula": "As2O5", "space_group": "P2_12_12_1", "share_of_atoms": 0.467, "formation_energy_eV_per_atom": -1.209, "structure_is_from": "the Materials Project"}], "energy_above_that_mixture_meV_per_atom": -39}, "measured": ["Measured at an unlisted temperature: a = 4.808 Å and c = 14.210 Å (Driss and Jouini, Journal of Solid State Chemistry 78, 126, 1989; COD 1529820). The relaxed volume is 0.1% larger. In the measured cell, the relaxed fractional coordinates put every atom within 0.08 Å of its measured place.", "Measured on LiAsO3 (C2/c): density 3.66 g/cm³ (single crystal, pycnometry).", "Measured: volume 9.48 Å³/atom (diffraction)."], "notes_on_the_results": {"notes": ["Through its 6 O, Li shares a face with 1 As, edges with 3 Li, and corners with 9 As. Through its 6 O, As shares a face with 1 Li, edges with 3 As, and corners with 9 Li.", "Learned potentials relaxed some other structures of this formula and put them higher, and DFT didn't calculate them, so one may still be lower. The nearest are in space groups Pnna and C2/c, and are estimated to lie about 30 and 40 meV per atom higher.", "The relaxed crystal is itself among the listed phases, one from the Materials Project, and the Materials Project or the COD lists a sample in its space group.", "No moments survive from a start with parallel spins.", "The band gap is indirect, from a point near k = (0.22, 0.11, 0.11) to Γ. The least direct gap lies at a point near k = (0.04, 0, 0). Here k is in the reciprocal axes of the conventional cell."]}, "run_times": {"relaxation_and_ground_state": ["r²SCAN single point, 2 runs (10 atoms): 4 s (100 k-points, spin-polarised) and 10 s (432 k-points) on 4 vCPUs (AMD EPYC).", "r²SCAN relaxation (10 atoms, 100 k-points, 7 steps): 10 s on 4 vCPUs (AMD EPYC).", "r²SCAN single point with band energies, 3 runs (10 atoms, 100 k-points): from 5 s (bands at 22 k-points) to 9 s (bands at 139 k-points) on 4 vCPUs (AMD EPYC), summing to 19 s.", "Together these used 2.9 vCPU-minutes."]}}